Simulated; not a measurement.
{"formula": "TlNdBr4", "space_group": "C2/c", "property": "effective masses", "method": {"name": "r²SCAN+rVV10 without spin–orbit coupling or phonons, as the bare bands' conductivity masses, averaged over each edge's carriers at 300 K", "program": "Our DFT code and BoltzTraP2 26.3.1"}, "notes": ["A carrier's mass is the harmonic mean over directions.", "The distance to the next band is the least at one k-point, among the states within 0.1 eV of the edge.", "Spin–orbit coupling on its heavy atoms can change the masses markedly.", "Real 4f levels, which are left out, can lie within the gap, and then take the place of a band edge.", "Coordinates of k are in the reciprocal axes of the conventional cell.", "The remaining notes are on the crystal's structure and ground state.", "Nd is calculated as trivalent, with its 4f electrons held in the core, so their moment and levels are left out. Its PAW file is pslibrary's, regenerated with an added f projector that was set by agreement with VASP.", "The gap in r²SCAN+rVV10 is usually too narrow, but the 4f levels that are left out, above all Pr's and Tb's, can really lie inside a wide gap, and make the real one narrower still.", "The ground state's values with spin–orbit coupling are our DFT code's without it, plus the changes that VASP finds in r²SCAN, since our DFT code can't add it with our PAW files that hold 4f electrons in the core."], "caution": "Some of these results are doubtful; see the notes after them.", "values": {"electron_mass_mₑ": 3.3, "electron_masses_by_direction_mₑ": {"at 4° from c": 1.3, "along b": 7.8, "at 4° from the normal to the bc plane": 20}, "electron_density_of_states_mass_mₑ": 8.0, "effective_density_of_conduction_states_at_300_K_per_cm3": 5.7e+20, "conduction_bottom_at": "near k = (0.18, 0.96, −0.54)", "distance_to_the_next_conduction_band_eV": 0.0, "hole_mass_mₑ": 1.4, "hole_masses_by_direction_mₑ": {"along b": 0.87, "at 9° from [101]": 1.3, "along [10−1]": 5.0}, "hole_density_of_states_mass_mₑ": 1.7, "effective_density_of_valence_states_at_300_K_per_cm3": 5.4e+19, "valence_top_at": "zone-boundary point k = (0, 1, 0)", "distance_to_the_next_valence_band_eV": 0.0}, "structure": {"cell": {"a": 7.955, "b": 18.764, "c": 6.824, "beta": 114.37}, "sites": [["Tl", "4e", 0, 0.1906, 0.25], ["Nd", "4e", 0, 0.4281, 0.25], ["Br", "8f", 0.2256, 0.4521, 0.7015], ["Br", "8f", 0.2437, 0.3239, 0.2193]], "relaxed_in": "r²SCAN+rVV10", "starting_structure": "a calculated one from the Alexandria database"}, "ground_state": {"method": "r²SCAN+rVV10", "program": "our DFT code", "energy_above_hull_meV_per_atom": 102, "magnetic_order_without_4f_moments": "none"}, "notes_on_the_results": {"on_the_method": {"known_error": "We have no test on bands as narrow as its electrons', whose masses depend strongly on the functional, and whose real carriers often hop as small polarons."}}, "run_times": {"this_property": ["Our DFT code, r²SCAN+rVV10 single point with band energies, 5 runs (12 atoms, 20 k-points): from 4 s (bands at 39 k-points) to 70 s (bands at 320 k-points) on 16 vCPUs, summing to 2.2 min.", "Our DFT code, r²SCAN+rVV10 single point with band energies (12 atoms, 20 k-points, bands at 1 k-point): 16 s on 4 vCPUs (Intel Xeon).", "BoltzTraP2, band interpolation and Boltzmann transport (12 atoms, 6 bands, 532 irreducible k-points): 6 s on 4 vCPUs (AMD EPYC).", "Together these used 37 vCPU-minutes."]}}